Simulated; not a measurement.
{"subject": "a clean grain boundary", "material": "Al (fcc)", "boundary": "Σ9 (114)[1-10] symmetric tilt boundary", "method": "Plane-wave PAW DFT in our DFT code, at 0 K, without vibrations or spin–orbit coupling. The cell is a periodic bicrystal of 60 atoms, with two equivalent boundaries about 15 Å apart. r²SCAN relaxed its atoms (to 0.01 eV/Å, from a shaken start in place of the program's test for saddles) and its third vector, with the other two held at r²SCAN's bulk lattice. The boundary's energy is the bicrystal's excess over the perfect crystal, on the same k-points in the plane. The work of separation is the energy to part one boundary into two faces in the same repeat, so it has no plastic work and no larger reconstruction. The faces are as the cut leaves them, and may keep part of the boundary. r²SCAN relaxed the faces on a coarser mesh, and their energy is on the bicrystal's. The values in PBEsol and RPBE are single points on r²SCAN's structures, scaled evenly to each method's own bulk volume. The bicrystal's mesh has 96 k-points, a Gaussian smearing of 0.15 eV is extrapolated to none, and the smooth cutoff's middle is 450 eV in r²SCAN, 450 eV in PBEsol and 450 eV in RPBE. The search for lower electronic states was on for these energies.", "search": "Potentials only proposed the structures. 1,203 trials, many with annealing, varied the grains' slide and the boundary's number of atoms, in repeats of up to 3 coincidence cells. Most ran on the learned potential NEP89, and the learned potential PET-MAD ranked the best. The first two searches, which were independent, ended on the same energy. r²SCAN relaxed 4 candidates, and this is the lowest that ended soundly, or the simplest within 0.003 J/m² plus 0.7% of it. The cut is the weakest that the potential found among 32 flat and wavy ones, with the two weakest compared in r²SCAN.", "lab_check": "This sort missed its lab check, of clean boundaries in metals. The median of three of our higher-energy boundaries stood for a polycrystal. The energies were measured hot, and ours are at 0 K. Works of separation are unchecked.", "our_tests": "These are of samples from all our crystals. Of 62 boundaries searched again, about three times as long and from other seeds, 4 fell by 3 to 5% in energy and no other by over 1%. In 30, grains 1.7 times as thick changed the energy by 1.3% on average (at most 6.5%), and the excess volume by 0.03 Å (10% of its mean). Relaxing 13 again, with no symmetry and the program's own tolerances and test for saddles, left 12 within 0.5%, while one grain of the other transformed. On six, VASP's r²SCAN was within 3% of our DFT code's in the work of separation, and in the energy within 4%, or 0.003 J/m² for a twin of 0.02.", "geometry": {"relation": "The upper grain is the lower one turned by 180° about the boundary's normal.", "disorientation_deg": 38.9, "lower_grain's_directions": {"x": "[1-10]", "y": "[22-1]"}, "r²SCAN_lattice_constants_A": [3.995, 3.995, 3.995], "in_series": ["symmetric tilt about [1-10], at 38.9° (the tilt angle, which is 0° on (001))", "the misorientation of the (114) twin, on other planes through [1-10], at 0.0° (the plane's inclination to (114))"]}, "boundary_energy_J_m2": {"r²SCAN": 0.528, "PBEsol": 0.437, "RPBE": 0.389}, "work_of_separation_J_m2": {"r²SCAN": 1.76, "PBEsol": 1.89, "RPBE": 1.44}, "agreement": "The methods agree on the sign of the boundary's energy, and span 26% of r²SCAN's value. The methods agree on the sign of the work of separation, and span 26% of r²SCAN's value.", "r²SCAN_form": {"about": "A bond joins atoms within 3.41 Å. An atom is disturbed if its nearest shells, of twelve or more atoms, lie, as a root mean square, over a tenth of the shortest bond from their places in either grain. A hole's radius is the distance from its middle to the nearest nucleus. Counts are for one boundary.", "excess_volume_A3_per_A2": 0.39, "repeat_in_coincidence_cells": 1, "repeat's_area_A2": 33.9, "the_boundary's_plane_is": "a mirror", "disturbed_atoms_per_nm2": 32.5, "net_bonds_missing_per_nm2": 8.9, "bonds_cut_in_separation_per_nm2": 44.3, "shortest_distances_A": {"bicrystal": {"Al–Al": 2.62}, "bulk": {"Al–Al": 2.82}}, "roomiest_hole's_radius_A": {"bicrystal": 2.2, "bulk": 2.0}}, "r²SCAN_sites": {"about": "The 8 most disturbed of the boundary's unlike sites, and then the bulk's.", "columns": ["element", "height_over_the_boundary_A", "in_each_repeat", "bonds", "shortest_bond_A", "mean_bond_A", "voronoi_volume_A3"], "rows": [["Al", 0.0, 1, 12, 2.82, 3.01, 19.5], ["Al", 0.0, 1, 12, 2.69, 2.83, 16.0], ["Al", 0.0, 1, 12, 2.82, 2.89, 17.4], ["Al", 1.38, 2, 12, 2.77, 2.9, 17.1], ["Al", 1.31, 2, 11, 2.62, 2.81, 16.3], ["Al", 2.91, 2, 11, 2.7, 2.84, 16.9], ["Al", 2.21, 2, 11, 2.69, 2.8, 16.3], ["Al", 2.45, 2, 12, 2.77, 2.85, 16.3], ["Al", "bulk", null, 12, 2.82, 2.82, 15.9]]}, "r²SCAN_other_forms": [{"repeat_in_coincidence_cells": 1, "boundary_energy_J_m2": 0.561, "excess_volume_A3_per_A2": 0.27}], "r²SCAN_structure": {"about": "The relaxed bicrystal, in Cartesian Å. One boundary lies at z = 14.51, and the other at about 0.", "cell": [[2.825, 0.0, 0.0], [0.0, 11.984, 0.0], [0.0, 0.0, 29.025]], "atoms": ["Al 0.00 8.82 0.00", "Al 1.41 11.52 0.00", "Al 1.41 4.05 0.00", "Al 1.41 6.67 1.31", "Al 0.00 1.89 1.38", "Al 1.41 9.40 2.21", "Al 0.00 4.58 2.45", "Al 1.41 0.02 2.91", "Al 0.00 7.34 3.58", "Al 1.41 2.63 3.85", "Al 0.00 10.02 4.49", "Al 1.41 5.30 4.86", "Al 0.00 0.67 5.31", "Al 1.41 8.00 5.91", "Al 0.00 3.31 6.24", "Al 1.41 10.66 6.83", "Al 0.00 5.99 7.26", "Al 1.41 1.32 7.68", "Al 0.00 8.67 8.27", "Al 1.41 3.98 8.60", "Al 0.00 11.32 9.20", "Al 1.41 6.68 9.65", "Al 0.00 1.96 10.02", "Al 1.41 9.35 10.66", "Al 0.00 4.64 10.93", "Al 1.41 11.97 11.60", "Al 0.00 7.40 12.06", "Al 1.41 2.59 12.30", "Al 0.00 10.09 13.13", "Al 1.41 5.31 13.20", "Al 0.00 3.17 14.51", "Al 1.41 0.47 14.51", "Al 1.41 7.93 14.51", "Al 1.41 5.31 15.82", "Al 0.00 10.09 15.90", "Al 1.41 2.59 16.72", "Al 0.00 7.40 16.96", "Al 1.41 11.97 17.42", "Al 0.00 4.64 18.09", "Al 1.41 9.35 18.37", "Al 0.00 1.96 19.01", "Al 1.41 6.68 19.37", "Al 0.00 11.32 19.83", "Al 1.41 3.98 20.42", "Al 0.00 8.67 20.76", "Al 1.41 1.32 21.35", "Al 0.00 5.99 21.77", "Al 1.41 10.66 22.19", "Al 0.00 3.31 22.78", "Al 1.41 8.00 23.12", "Al 0.00 0.67 23.71", "Al 1.41 5.30 24.16", "Al 0.00 10.02 24.53", "Al 1.41 2.63 25.17", "Al 0.00 7.34 25.45", "Al 1.41 0.02 26.12", "Al 0.00 4.58 26.57", "Al 1.41 9.40 26.82", "Al 0.00 1.89 27.64", "Al 1.41 6.67 27.72"]}, "run_times": ["search for the boundary's low forms, on the learned potential NEP89 (in LAMMPS) and the learned potential PET-MAD, 2 runs: 461 to 509 s each on 16 vCPUs (AMD EPYC).", "r²SCAN relaxation of the bulk, in our DFT code (1 atoms): 8 s on 16 vCPUs (AMD EPYC).", "r²SCAN relaxation of one form of the boundary, with single points of it and of the perfect crystal, in our DFT code, 4 runs (56 to 60 atoms): 41 to 61 s each on 16 vCPUs (AMD EPYC).", "search for the boundary's lowest vacancy and self-interstitial, on the search's potentials (240 atoms): 250 s on 16 vCPUs (AMD EPYC).", "r²SCAN relaxation of the boundary's supercell, in our DFT code, 4 runs (238 to 242 atoms): 18 to 61 s each on 32 vCPUs (AMD EPYC).", "search for the weakest cut, on the learned potential PET-MAD (60 atoms): 48 s on 16 vCPUs (AMD EPYC).", "r²SCAN relaxation and single point of the cleaved cell, in our DFT code, 2 runs (60 atoms): 83 to 86 s each on 16 vCPUs (AMD EPYC).", "r²SCAN single points of the bicrystal and the perfect crystal, in our DFT code, 2 runs (31 to 58 atoms): 106 to 124 s each on 16 vCPUs (AMD EPYC, Intel Xeon).", "PBEsol relaxation of the bulk, in our DFT code (1 atoms): 8 s on 16 vCPUs (AMD EPYC).", "PBEsol single points of the bicrystal and the perfect crystal, in our DFT code (31 atoms): 76 s on 16 vCPUs (AMD EPYC).", "PBEsol single point of the cleaved cell, in our DFT code (60 atoms): 50 s on 16 vCPUs (AMD EPYC).", "RPBE relaxation of the bulk, in our DFT code (1 atoms): 9 s on 16 vCPUs (AMD EPYC).", "RPBE single points of the bicrystal and the perfect crystal, in our DFT code (31 atoms): 167 s on 16 vCPUs (Intel Xeon).", "RPBE single point of the cleaved cell, in our DFT code (60 atoms): 89 s on 16 vCPUs (Intel Xeon)."]}